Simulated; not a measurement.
{"formula": "Sb4Te3Se3", "space_group": "Cm", "property": "Seebeck coefficient against doping and temperature", "of": {"carriers": "holes"}, "method": {"name": "Boltzmann equation at a constant relaxation time, on HSE06's bands with spin–orbit coupling, as our own script fitted them to its levels and r²SCAN's", "program": "The DFT code and BoltzTraP2 26.3.1", "known_error": "In our tests on five undoped semimetals at 300 K, it had the wrong sign in two, and missed the measured coefficients by 8 to 79 μV/K, while it gave another, Fe₂VAl, a false gap of about 1 eV. In later tests with the DFT code on ScAs and WSi₂, whose bands overlap by over 1 eV, it had the right signs, and missed their small coefficients by up to 7 μV/K. In our tests on 16 doped crystals with gaps under 1 eV in r²SCAN, it missed 66 measured coefficients by 20 μV/K in the median, and nine in ten by under 70."}, "notes": ["BoltzTraP2 interpolated the bands from 435 k-points that symmetry leaves distinct, and misses further points near the edges by about 3 meV.", "Each mass is that of one parabolic band with as many holes and the same conductivity or Seebeck coefficient. Those are of the holes alone, and count the undoped crystal's own among them.", "The values without an axis are for grains of all orientations side by side. In so low a symmetry the axes are the conductivity's principal ones, which are found anew at each doping and temperature.", "While one sign of carrier conducts, the coefficient depends on how the relaxation time changes with energy, and not on its length. The second set of values has scattering in proportion to the density of states, which in doped crystals missed measurements by more, nearly always falling short, and sometimes had the wrong sign.", "Doping only moves the Fermi level in the static crystal's bands, which is crude at 10²¹ per cm³. Phonon drag and polarons are left out, and whether the crystal can be so doped or so heated isn't calculated.", "The remaining notes are on the crystal's structure and ground state.", "Without spin–orbit coupling, a narrow gap in r²SCAN+rVV10 of a compound of Sb, Te, Hg or Tl can be too wide as well as too narrow.", "With spin–orbit coupling a gap in r²SCAN+rVV10 is usually too narrow, so it needn't be nearer the real one than the gap without."], "caution": "Some of these results are doubtful; see the notes after them.", "structure": {"cell": {"a": 20.249, "b": 4.159, "c": 7.199, "beta": 96.97}, "sites": [["Sb", "2a", 0, 0, 0], ["Sb", "2a", 0.18, 0, 0.3885], ["Sb", "2a", 0.4971, 0, 0.4998], ["Sb", "2a", 0.6774, 0, 0.8991], ["Te", "2a", 0.4119, 0, 0.807], ["Te", "2a", 0.7654, 0, 0.5897], ["Te", "2a", 0.9111, 0, 0.3008], ["Se", "2a", 0.0897, 0, 0.6987], ["Se", "2a", 0.253, 0, 0.088], ["Se", "2a", 0.5885, 0, 0.1969]], "relaxed_in": "r²SCAN+rVV10", "starting_structure": "a calculated one from the Materials Project"}, "values": {"net_doping_per_cm3": [1e+18, 1e+19, 1e+20, 1e+21], "seebeck_coefficient_microvolt_per_K": {"300 K": [131, 85, 104, null], "600 K": [60, 192, 167, 50], "900 K": [42, 165, 210, 78]}, "seebeck_coefficient_with_scattering_by_density_of_states_microvolt_per_K": {"300 K": [88, 1, -27, null], "600 K": [18, 32, -15, -4], "900 K": [-6, 12, 0, -9]}, "seebeck_coefficient_by_axis_microvolt_per_K": {"best conducting": {"300 K": [129, 89, 96, null], "600 K": [48, 189, 159, 47], "900 K": [18, 144, 202, 82]}, "second": {"300 K": [126, 86, 104, null], "600 K": [31, 191, 168, 55], "900 K": [7, 140, 212, 74]}, "third": {"300 K": [142, 77, 118, null], "600 K": [142, 198, 179, 48], "900 K": [185, 249, 220, 78]}}, "conductivity_over_relaxation_time_1e18_per_ohm_m_s": {"300 K": [0.3, 1.7, 11, null], "600 K": [0.69, 1.5, 10, 64], "900 K": [1.7, 1.9, 9.1, 56]}, "conductivity_over_relaxation_time_by_axis_1e18_per_ohm_m_s": {"best conducting": {"300 K": [0.36, 2.1, 14, null], "600 K": [0.87, 1.9, 13, 72], "900 K": [2.1, 2.4, 11, 63]}, "second": {"300 K": [0.32, 1.8, 12, null], "600 K": [0.78, 1.6, 11, 72], "900 K": [2.0, 2.2, 9.8, 63]}, "third": {"300 K": [0.23, 1.2, 7.5, null], "600 K": [0.41, 1.1, 7.4, 48], "900 K": [0.86, 1.2, 6.6, 42]}}, "undoped_seebeck_coefficient_microvolt_per_K": {"300 K": -7, "600 K": 10, "900 K": 26}, "undoped_seebeck_coefficient_with_scattering_by_density_of_states_microvolt_per_K": {"300 K": 12, "600 K": 3, "900 K": -8}, "undoped_seebeck_coefficient_by_axis_microvolt_per_K": {"best conducting": {"300 K": -16, "600 K": -4, "900 K": 1}, "second": {"300 K": -35, "600 K": -23, "900 K": -10}, "third": {"300 K": 59, "600 K": 110, "900 K": 173}}, "undoped_conductivity_over_relaxation_time_1e18_per_ohm_m_s": {"300 K": 0.19, "600 K": 0.67, "900 K": 1.7}, "undoped_conductivity_over_relaxation_time_by_axis_1e18_per_ohm_m_s": {"best conducting": {"300 K": 0.24, "600 K": 0.86, "900 K": 2.1}, "second": {"300 K": 0.21, "600 K": 0.78, "900 K": 2.0}, "third": {"300 K": 0.12, "600 K": 0.38, "900 K": 0.83}}, "undoped_carriers_of_each_sign_per_cm3": {"300 K": 3.3e+17, "600 K": 1.9e+18, "900 K": 6.8e+18}, "fermi_level_below_the_valence_band_top_eV": {"300 K": [0.01, 0.13, 0.3, null], "600 K": [-0.01, 0.08, 0.26, 0.5], "900 K": [-0.03, 0.02, 0.2, 0.47]}, "conductivity_mass_in_electron_masses": {"300 K": [0.11, 0.17, 0.25, null], "600 K": [0.16, 0.19, 0.27, 0.44], "900 K": [0.25, 0.26, 0.31, 0.5]}, "seebeck_mass_in_electron_masses": {"300 K": [0.084, 0.14, 0.81, null], "600 K": [0.17, 0.25, 0.77, 0.85], "900 K": [0.43, 0.48, 0.78, 0.91]}, "highest_power_factor_over_relaxation_time_1e10_W_per_m_K2_s": {"300 K": 18, "600 K": 39, "900 K": 54}, "doping_at_that_power_factor_per_cm3": {"300 K": 2e+20, "600 K": 3e+20, "900 K": 3e+20}, "seebeck_coefficient_at_that_power_factor_microvolt_per_K": {"300 K": 86, "600 K": 127, "900 K": 147}, "with_a_coefficient_of_at_least_100_microvolt_per_K": {"highest_power_factor_over_relaxation_time_1e10_W_per_m_K2_s": {"300 K": 16}, "doping_at_that_power_factor_per_cm3": {"300 K": 1e+20}, "seebeck_coefficient_at_that_power_factor_microvolt_per_K": {"300 K": 100}}, "gap_of_these_bands_eV": 0.06}, "ground_state": {"method": "r²SCAN+rVV10", "program": "dft", "energy_above_hull_meV_per_atom": 3, "magnetic_order": "none"}, "notes_on_the_results": {"notes": ["The bands are r²SCAN's, corrected by a fit to HSE06's own levels at 36 k-points. Near the edges the fit misses a point that is left out of it by about 5 meV, on average.", "The bands have a gap of 0.06 eV, against a gap of 0.03 eV in r²SCAN with spin–orbit coupling. A narrow gap or an overlap can change much with the method, and these results with it. HSE06 was made self-consistent on a thin k-mesh, which can widen a narrow gap by about 0.05 eV.", "Within 0.3 eV of their top, the valence bands have maxima at a point near k = (0, 0.02, 0) (one valley, with one spin). Here k is in the reciprocal axes of the conventional cell. Valleys with a barrier of under 15 meV between them count as one. Where the coupling parts the spins, a valley that is named for a point may lie beside it.", "The undoped crystal's own electrons and holes change the coefficient by 10 μV/K or more up to 10¹⁸ per cm³ at 300 K, up to 10¹⁹ at 600 K and up to 10¹⁹ at 900 K, and the second set's often at heavier doping and lower temperature too. Those values hang on the gap, and on giving electrons and holes the same relaxation time.", "The undoped values hang on the gap, and the coefficient above all on the assumption that electrons and holes have the same relaxation time. At 300 and 900 K the two sets disagree even in its sign, so the bands alone don't settle it.", "A null Seebeck coefficient at one doping is where the Fermi level would lie over 0.5 eV beyond the gap, which wasn't calculated.", "The highest power factor is sought among the dopings of 10¹⁷ to 10²¹ per cm³ that give the coefficient the carriers' own sign, and leave the Fermi level within 0.5 eV of the gap. At 300 K its coefficient is under 100 μV/K in size, so the carriers' own conduction of heat would leave a poor thermoelectric."]}, "run_times": {"this_property": ["r²SCAN single point, 2 runs (10 atoms): 26 s (36 k-points) and 31 s (144 k-points) on 4 vCPUs.", "r²SCAN single point with band energies, 2 runs (10 atoms, 100 k-points): 3 s (bands at 5 k-points) and 3 s (bands at 127 k-points) on one H100 GPU.", "r²SCAN single point with band energies (10 atoms, 100 k-points, bands at 5 k-points): 18 s on 4 vCPUs (AMD EPYC 9R45).", "r²SCAN+SOC single point with band energies, 10 runs (10 atoms, 80 k-points): from 18 s (bands at 10 k-points) to 96 s (bands at 67 k-points) on 16 vCPUs, summing to 8.0 min.", "Gaussian-process model of a hybrid's correction to the bands, 3 runs: 3 to 4 s each on 4 vCPUs (AMD EPYC), summing to 10 s.", "HSE06+SOC single point with band energies, 3 runs (10 atoms, 15 k-points, light settings): from 2.1 min to 2.6 min (both of those: bands at 9 k-points) on 32 vCPUs (AMD EPYC), summing to 6.9 min.", "BoltzTraP2, band interpolation and Boltzmann transport (10 atoms, 16 bands, 435 irreducible k-points): 27 s on 4 vCPUs (AMD EPYC).", "BoltzTraP2, band interpolation and search for valleys (10 atoms, 16 bands, 435 irreducible k-points): 17 s on 4 vCPUs (AMD EPYC).", "Together these used 6.0 vCPU-hours and 6 s of an H100."]}}